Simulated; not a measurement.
{"formula": "AlN", "space_group": "P6_3mc", "property": "a dopant's or impurity's charge states, levels and formation energy", "of": {"defect": "B on Al's site"}, "series": ["Guests on Al's site in AlN (P6_3mc)", "B on Al's site in different crystals"], "results": {"r²SCAN": {"method": {"name": "r²SCAN supercell at one k-point, searched from several starting structures in PBEsol, corrected for its size, and set against HSE06's band edges, with the energies of the states that are stable or nearly so from a larger supercell of 156 atoms", "program": "VASP 6.6.1 for the supercells and the alignment of the band edges, and our DFT code for the host's permittivities, gap in HSE06 and competing phases, with our own scripts for the search, the relaxations and the size correction", "known_error": "As it's run here, against 16 measured levels of s and p elements on a site (12 in Si or Ge), this method was 0.09 eV off on average, or 7% of the gap (34% at worst), where guessing mid-gap is 31% off. That passed our mark. It gave no value for 2 more. The tests of the method as it's run here weren't blind: the calculation, and our rules for which values count, were refined after results on those cases had been seen, though nothing was fitted to them. Localised holes have come out as much as 0.8 eV too deep, which for Zn in Ga₂O₃ was 108% of the measured depth. Formation energies were checked only for 8 interstitial 3d metals in Si, and were 0.43 eV (16%) from measured ones on average, and mostly too low.", "formation_energies": "They are VASP's, all lowered by 0.01 eV, which is our DFT code's difference from it on single points at a charge of 0, each with its own elements. That is because VASP's PAW files here are lighter."}, "values": {"host_band_gap_in_HSE06_eV": 5.6, "stable_charges": [1, 0], "transition_levels": [{"charges": "+1/0", "rests_on": "the carrier's orbital in the distorted cell without it, which avoids self-interaction", "above_valence_band_eV": 0.86, "below_conduction_band_eV": 4.74, "kind": "hole localised at the defect"}], "formation_energy_with_fermi_level_at_valence_band_top_eV": {"+1": 1.19, "0": 2.05, "-1": 8.16}, "formation_energy_with_fermi_level_in_mid_gap_eV": 2.05, "growth_for_these_energies": {"favours_the_defect": "most", "chemical_potentials_from_elements_at_0_K_eV": {"B": -1.72, "Al": -2.23}, "in_equilibrium_with": ["solid BN from the Materials Project"]}, "unpaired_electrons": {"+1": 1, "0": 0}, "capture_of_a_carrier": {"charge_before": 1, "captures": "electron", "zero_phonon_line_eV": 4.74, "relaxation_energy_eV": 1.35, "mean_phonon_energy_meV": 59, "huang_rhys_factor": 22.7, "classical_barrier_to_nonradiative_capture_eV": 2.14, "emission_peak_if_radiative_eV": 3.39, "emission_width_at_300_K_eV": 0.74}}, "bader_charges": {"method": "Bader's partition of r²SCAN's density in our DFT code, on VASP's structures and spins, in units of e. They are usually much smaller than formal charges.", "by_the_cell's_charge": {"0": {"guest": 2.19, "atom_that_it_replaces": 2.5, "nearest_neighbours": [{"element": "N", "count": 4, "mean_charge": -2.41, "in_the_perfect_crystal": -2.5}]}}}, "second_code": {"method": "Our DFT code repeated the stable states in r²SCAN as single points on VASP's structures and spins, with its own PAW files and its own energies of the elements. It then searched each for a lower electronic state, with the spin free and the atoms held. The structures, the band edges, any change in a larger supercell and any hydrogen-like estimate are taken from the first calculation, so those aren't checked. For a localised carrier only the closed shell at its structure was repeated, since its energy is taken from that.", "levels_above_valence_band": {"(+1/0)": {"VASP_eV": 0.86, "dft_eV": 0.86, "difference_as_percent_of_the_gap": 0.1}}, "formation_energy_from_the_elements_in_mid_gap": {"VASP_eV": 2.57, "dft_eV": 2.56, "difference_as_percent": -0.4}, "search_by_charge": {"0": "It found no state more than 0.05 eV lower."}}}, "HSE06": {"method": {"name": "HSE06 supercell at one k-point, with the atoms relaxed from where r²SCAN left them after a search in PBEsol, and corrected for its size, with r²SCAN's changes of energy in a larger supercell of 156 atoms", "program": "Our DFT code, after the semilocal runs in VASP 6.6.1, with our own scripts for the search, the relaxations and the size correction", "known_error": "As it's run here, against 18 measured levels of s and p elements on a site (13 in Si or Ge), this method was 0.08 eV off on average, or 9% of the gap (36% at worst), and mostly too high, where guessing mid-gap is 32% off. That passed our mark. The tests of the method as it's run here weren't blind: the calculation, and our rules for which values count, were refined after results on those cases had been seen, though nothing was fitted to them. It usually binds a localised hole less deeply than the study in r²SCAN does."}, "values": {"host_band_gap_eV": 5.6, "stable_charges": [1, 0], "transition_levels": [{"charges": "+1/0", "above_valence_band_eV": 0.54, "below_conduction_band_eV": 5.06}], "capture_of_a_carrier": {"charge_before": 1, "captures": "electron", "zero_phonon_line_eV": 5.06, "relaxation_energy_eV": 1.43, "mean_phonon_energy_meV": 60, "huang_rhys_factor": 24.1, "classical_barrier_to_nonradiative_capture_eV": 2.29, "emission_peak_if_radiative_eV": 3.62, "emission_width_at_300_K_eV": 0.76}}}, "DD-RSH-CAM": {"method": {"name": "DD-RSH-CAM supercell at one k-point, with the atoms relaxed from where r²SCAN left them after a search in PBEsol, and corrected for its size, with r²SCAN's changes of energy in a larger supercell of 156 atoms", "program": "Our DFT code, after the semilocal runs in VASP 6.6.1, with our own scripts for the search, the relaxations and the size correction", "known_error": "As it's run here, against 16 measured levels of s and p elements on a site (13 in Si or Ge), this method was 0.10 eV off on average, or 10% of the gap (42% at worst), and mostly too high, where guessing mid-gap is 31% off. That passed our mark. It gave no value for 2 more. The tests of the method as it's run here weren't blind: the calculation, and our rules for which values count, were refined after results on those cases had been seen, though nothing was fitted to them. Localised holes have come out over 1 eV too deep, which for Li in MgO is over 150% of the measured depth."}, "values": {"host_band_gap_eV": 6.4, "stable_charges": [1, 0], "transition_levels": [{"charges": "+1/0", "above_valence_band_eV": 1.37, "below_conduction_band_eV": 5.03}], "capture_of_a_carrier": {"charge_before": 1, "captures": "electron", "zero_phonon_line_eV": 5.03, "relaxation_energy_eV": 1.42, "mean_phonon_energy_meV": 62, "huang_rhys_factor": 22.8, "classical_barrier_to_nonradiative_capture_eV": 2.29, "emission_peak_if_radiative_eV": 3.61, "emission_width_at_300_K_eV": 0.77}}}}, "agreement": "The functionals r²SCAN, HSE06 and DD-RSH-CAM agree that this defect can turn positive (a donor level), and that it is stable at a charge of +1 and 0. A level counts here however deep it is, and needn't dope the crystal. The one level that can be compared is (+1/0): r²SCAN, HSE06 and DD-RSH-CAM put it 15%, 10% and 21% of the way up their gaps, and differ by 11% of the gap. These results aren't independent: the hybrids start from r²SCAN's structures and spins, or from each other's, and try no other charge, and r²SCAN takes HSE06's band edges.", "formation_energy_from_the_elements_in_mid_gap": {"about": "The guest comes from its element at 0 K, and any atom that it replaces returns to its own, so no compound limits their chemical potentials. The Fermi level is in the middle of HSE06's gap, and each method has its own lowest charge there. The elements have r²SCAN's structures and magnetic orders in each method, but for weak moments and moves worth under 0.05 eV, and any change that r²SCAN found in a larger supercell is added in each. Unless it's noted otherwise, the r²SCAN and rev-vdW-DF2 values are VASP's, shifted by our DFT code's difference from it on single points in r²SCAN. The HSE06 value comes from the same code and supercells as its levels, with no dispersion forces. The rev-vdW-DF2 value comes from single points in VASP on r²SCAN's structures and spins, at each charge within 0.5 eV of the lowest in r²SCAN. HSE06's and rev-vdW-DF2's formation energies haven't been checked against measurements.", "r²SCAN": {"program": "VASP, shifted towards our DFT code", "charge": 0, "energy_eV": 2.56}, "HSE06": {"program": "our DFT code", "charge": 0, "energy_eV": 2.45, "by_charge_with_fermi_level_at_valence_band_top_eV": {"+1": 1.91, "0": 2.45}}, "rev-vdW-DF2": {"program": "VASP, shifted towards our DFT code", "charge": 0, "energy_eV": 2.09}, "agreement": {"on_the_sign": "they agree", "spread_eV": 0.47, "spread_as_percent_of_the_mean_size": 20}}, "explaining_quantities": {"about": "These are for the first supercell, and the charges that came out stable, except those whose energy is only an estimate. Each functional relaxes from the last one's structure, and stops once it's predicted to gain under 8 meV more (16 in r²SCAN, after its first step), so distances may be a few hundredths of an Å off its own minimum, or still the last one's. One k-point can split bonds that should be equal, by as much as 6% for a soft centre in a narrow gap, and so a splitting of that size doesn't show a real distortion. A guest's move off its site may be false too. Orbitals are Kohn–Sham ones at the supercell's one k-point, which misses the band edges, and count from that functional's own valence-band top with no correction for the cell's charge, so they aren't transition levels. The nearest atoms needn't all be bonded.", "host_band_edges_on_r²SCAN's_structure_with_the_mean_potentials_aligned": {"r²SCAN": {"valence_band_top_eV": 0.0, "conduction_band_bottom_eV": 4.91}, "HSE06": {"valence_band_top_eV": -0.65, "conduction_band_bottom_eV": 4.95}}, "host_static_permittivity_in_r²SCAN_principal_values": [7.8, 7.8, 9.2], "r²SCAN": {"moments_and_shares": "within VASP's atomic spheres", "nearest_atoms_of_the_replaced_atom_Å": {"N": [1.89, 1.89, 1.89, 1.9]}, "by_charge": {"+1": {"nearest_atoms_Å": {"N": [1.53, 1.53, 1.53, 2.7]}, "guest_off_its_site_Å": 0.53, "largest_move_of_a_host_atom_Å": 0.28, "percent_of_the_trapped_carrier_on_the_guest": 1}, "0": {"no_atom_moved_in_this_functional": true, "nearest_atoms_Å": {"N": [1.65, 1.67, 1.67, 1.67]}, "guest_off_its_site_Å": 0.03, "largest_move_of_a_host_atom_Å": 0.23, "the_cell's_moment_μB": 0, "highest_filled_orbital": {"eV": 0.0, "percent_on_the_guest": 0}, "lowest_empty_orbital": {"eV": 5.7, "percent_on_the_guest": 2}}}}, "HSE06": {"moments_and_shares": "Hirshfeld's and Voronoi's, in our DFT code", "nearest_atoms_of_the_replaced_atom_Å": {"N": [1.89, 1.89, 1.89, 1.9]}, "by_charge": {"+1": {"nearest_atoms_Å": {"N": [1.53, 1.54, 1.54, 2.65]}, "guest_off_its_site_Å": 0.48, "largest_move_of_a_host_atom_Å": 0.3, "the_cell's_moment_μB": 1, "moment_on_the_guest_μB": 0.01, "highest_filled_orbital": {"eV": -0.17, "percent_on_the_guest": 0}, "lowest_empty_orbital": {"eV": 2.19, "percent_on_the_guest": 3}}, "0": {"no_atom_moved_in_this_functional": true, "nearest_atoms_Å": {"N": [1.65, 1.67, 1.67, 1.67]}, "guest_off_its_site_Å": 0.03, "largest_move_of_a_host_atom_Å": 0.23, "the_cell's_moment_μB": 0, "highest_filled_orbital": {"eV": -0.01, "percent_on_the_guest": 1}, "lowest_empty_orbital": {"eV": 6.42, "percent_on_the_guest": 1}}}}, "DD-RSH-CAM": {"moments_and_shares": "Hirshfeld's and Voronoi's, in our DFT code", "nearest_atoms_of_the_replaced_atom_Å": {"N": [1.89, 1.89, 1.89, 1.9]}, "by_charge": {"+1": {"nearest_atoms_Å": {"N": [1.53, 1.53, 1.53, 2.72]}, "guest_off_its_site_Å": 0.52, "largest_move_of_a_host_atom_Å": 0.31, "the_cell's_moment_μB": 1, "moment_on_the_guest_μB": 0.01, "highest_filled_orbital": {"eV": -0.19, "percent_on_the_guest": 0}, "lowest_empty_orbital": {"eV": 3.61, "percent_on_the_guest": 4}}, "0": {"nearest_atoms_Å": {"N": [1.66, 1.67, 1.67, 1.68]}, "guest_off_its_site_Å": 0.03, "largest_move_of_a_host_atom_Å": 0.23, "the_cell's_moment_μB": 0, "highest_filled_orbital": {"eV": -0.01, "percent_on_the_guest": 1}, "lowest_empty_orbital": {"eV": 7.33, "percent_on_the_guest": 1}}}}}, "structure": {"host": {"relaxed_in": "r²SCAN", "relaxed_by": "our DFT code", "cell": {"a": 3.107, "c": 4.979}, "sites": [["Al", "2b", "1/3", "2/3", 0], ["N", "2b", "1/3", "2/3", 0.3816]], "starting_structure": "a measured one from the Crystallography Open Database"}, "defect_in_r²SCAN": {"supercell_vectors_Å": [[7.768, 2.691, -4.979], [-1.554, 8.072, -4.979], [7.768, 2.691, 4.979]], "the_16_nearest_atoms_from_the_guest_by_charge_Å": {"+1": [["N", 0.36, -0.21, 1.47], ["N", 0.36, 1.32, -0.67], ["N", -0.97, -0.98, -0.67], ["N", 2.21, -1.28, -0.87], ["Al", -1.17, 2.44, -0.17], ["Al", -2.7, -0.21, -0.17], ["Al", 0.42, 1.57, 2.27], ["Al", -1.15, -1.15, 2.27], ["Al", -1.08, -1.1, -2.65], ["Al", 0.41, 1.49, -2.65], ["Al", 1.97, 2.39, -0.17], ["Al", -1.08, -2.9, -0.17], ["Al", 1.96, -1.13, 2.21], ["N", -1.14, 2.46, 1.72], ["N", -2.7, -0.24, 1.72], ["N", -2.7, 1.56, -0.78]], "0": [["N", 0.0, 0.0, 1.65], ["N", 1.36, -0.79, -0.55], ["N", 0.0, 1.58, -0.55], ["N", -1.37, -0.8, -0.55], ["Al", 0.0, 1.77, 2.39], ["Al", 1.53, -0.89, 2.39], ["Al", -1.53, -0.89, 2.39], ["Al", 1.51, -0.88, -2.48], ["Al", 0.0, 1.74, -2.48], ["Al", -1.51, -0.88, -2.48], ["Al", 3.05, 0.02, -0.03], ["Al", -1.54, 2.63, -0.03], ["Al", 1.51, -2.65, -0.03], ["Al", -3.05, 0.01, -0.03], ["Al", 1.54, 2.64, -0.03], ["Al", -1.52, -2.66, -0.03]]}}}, "notes": {"on all the methods": ["Charges from +2 to −2 were calculated, in a supercell of 64 atoms whose images lie 9.6 Å apart. There, at one mean-value k-point, away from Γ, VASP relaxed 38 defect structures with PBEsol, and then, with r²SCAN, the best at each charge that the defect held. A relaxation stops, often at its first step in the second functional, once it is predicted to gain under 4 meV more in the first or 8 meV in the second (16 after its first step), and that gain is counted. One that runs out of steps may have up to 50 meV left. The size correction (after Kumagai and Oba) uses a static permittivity of 7.8 to 9.2 by axis. Of the structures in PBEsol, 16 began from random distortions, at charges of +2 and 0, and twelve of these came to no usable end. Where PBEsol left other forms near the best there, the lowest few were relaxed in r²SCAN too. Last, one in PBEsol began from the best structure of a nearby charge. That stage found no clearly lower state that is counted.", "An electron that might trap itself beside it wasn't sought.", "Only the nearest neighbours are listed, so longer bonds may be left out.", "Every value leaves out spin–orbit coupling, which in r²SCAN hardly changes the host's gap.", "The host was relaxed with its symmetry kept. On a coarser k-mesh that both codes took, VASP's gap with the supercell's PAW files differs from our DFT code's in HSE06 by −0.013 eV (−0.2%), and in DD-RSH-CAM by −0.056 eV (−0.9%). The conduction-band bottom is set by our DFT code's gap, so depths below it from VASP's cells would change by as much against VASP's own.", "DD-RSH-CAM's share of exact exchange comes from the electronic permittivity in r²SCAN, and wasn't made self-consistent. Fitted to the screening in the random-phase approximation on r²SCAN's bands, its inverse range is 1.43 Å⁻¹.", "The search can still miss a lower structure. In 91 settled defects of a random sample, twelve further random starting structures at each charge that they held lowered the least energy at some Fermi level by over 0.1 eV in 11, in r²SCAN's first supercell. The median of those falls was 0.4 eV (17% of the gap), and the largest 1.9 eV. Counting unstable charges too, 27 of 424 states fell by over 0.1 eV. This record's values include no such further random structures.", "To scale any error here, 0.1 eV is 1.8% of this crystal's gap in HSE06. The tests and other runs of ours that the methods' notes cite mostly used earlier builds of the programs."], "on r²SCAN": ["Aligned by the mean electrostatic potential, HSE06's valence-band top lies 0.65 eV below r²SCAN's, and its conduction-band bottom 0.04 eV above r²SCAN's, whose gap is 4.91 eV with the supercell's settings. Unless it is said below, a deep level stays put while those edges move, so its depth changes by that edge's shift.", "With r²SCAN, VASP also relaxed the states that are stable or nearly so in a larger supercell, of 156 atoms whose images lie 12.3 Å apart, and corrected them likewise. That changed their energies by −0.01 eV at +1 with the hole trapped, −0.02 eV at +1 with the hole trapped in another way and −0.03 eV at 0. The results include those changes, while the structures and the relaxation that follows a capture are the first cell's. Any other charge takes the change of the nearest one that was repeated without a trapped carrier. Counting from the valence-band top, the first cell alone gave (+1/0) at 0.87 eV.", "At the level (+1/0) the hole is localised on a single N (one with 3 Al and 1 B neighbours). Its energy is taken from the orbital that it empties, in the distorted cell with that orbital filled, since r²SCAN would spread it out, and moves with the valence-band top from r²SCAN to HSE06.", "At a charge of 0, it has 4 N at 1.66 Å, where Al had 4 N at 1.89 Å. At a charge of +1 the defect has the localised hole. 72% of its orbital is on one N. The N's bond to B, of 1.67 Å, lengthens by 1.03 Å, and its 3 bonds to Al, of 1.94 Å, shorten by 0.06 Å. The N moves 0.57 Å relative to those neighbours. A bond breaks between one B and one N, which part from 1.67 to 2.70 Å.", "At a charge of +1 the defect can capture an electron from the conduction-band bottom, which frees 4.74 eV. The atoms then move, by 3.0 amu^½ Å in mass-weighted distance, and give 1.35 eV to phonons, so the emission peaks at 3.39 eV. Of that relaxation, 0.25 eV is the correction for the cell's size, mostly for the ions' polarisation beyond it. The motion and its forces are only those within the cell. By the forces that set off that motion, the phonons' mean energy is 59 meV, and so the Huang–Rhys factor is 23. That makes the band 0.66 eV wide at half its height in the cold, and 0.74 eV at 300 K. The two states' parabolas cross 2.1 eV up, which is the classical barrier to capture without light. Any error in HSE06's gap passes into these energies. Stiff modes rule the phonons' mean energy, so the Huang–Rhys factor is a lower bound. In our tests of an earlier version of this method in GaN, emission peaks were 0.15 to 0.9 eV too low, or 4 to 26% of its gap.", "With the Fermi level at the valence-band top, the formation energy is 14.31 eV at a charge of −2. By these runs that charge is never stable, and in a larger cell the defect may not keep it.", "N₂ is taken as no richer than at 1000 K and 1 bar, and all else is at 0 K.", "HSE06 often makes so wide a gap too narrow, by a few tenths of an eV or, in the widest, by over 2 eV, so levels may lie further from one edge or both than is given, and one just inside the true gap may be missed. The edges' error also passes into the formation energies of charged states, and of those with a shallow or localised carrier.", "The chemical potentials rest on energies at 0 K in r²SCAN, by our DFT code, of the elements, the host and any competing phases, each relaxed within its symmetry and searched for lower magnetic states in small cells. Those phases were picked from lists of known and predicted crystals by earlier calculations and learned potentials' estimates, so one may have been missed. Unmeasured cells that seem to be only the host with a little of the guest weren't counted.", "The formation energy depends only on the difference between the two chemical potentials, and other pairs may give the same."], "on HSE06": ["Our DFT code then relaxed the perfect cell and seven of the defect's structures in HSE06, on the same lattice. The perfect cell's atoms hardly moved. The valence-band top and the gap of 5.60 eV are HSE06's by our DFT code for the crystal's own cell, whose atoms were relaxed likewise, but on a k-mesh and with its symmetry kept. That hardly changed the gap.", "At each structure's end our DFT code searched for a lower electronic state, with the net spin free. The atoms were held in that search, so it can miss a state that is lower only once they have moved. For the states that count it found none more than 0.03 eV lower.", "With r²SCAN, VASP also relaxed the states that are stable or nearly so in a larger supercell, of 156 atoms whose images lie 12.3 Å apart, and corrected them likewise. That changed their energies by −0.02 eV at +1 and −0.03 eV at 0. HSE06 wasn't run in that cell, and its energies at those charges are given the same changes. Any other charge takes the change of the nearest one that was repeated without a trapped carrier. Where its own hole is spread and not trapped, that state takes the change of the one without it.", "As the Fermi level rises through the gap, the defect's charge goes from +1 to 0. (+1/0) lies 0.54 eV above the valence-band top and 5.06 eV below the conduction-band bottom. No negative state was found to be stable in the gap (though the crossing (0/−1) lies only 0.48 eV inside the conduction band).", "Counting from the valence-band top, the study from r²SCAN's energies, in the same gap, has (+1/0) at 0.86 eV. That study's energy at a charge of +1 isn't plain r²SCAN's, whose self-interaction tends to spread a carrier. The trapped hole's energy is taken from its orbital, as calculated in the same structure without that carrier.", "At a charge of 0, it has 4 N at 1.66 Å, where Al had 4 N at 1.89 Å. At a charge of +1, with one unpaired electron and 67% of the atoms' spin on one N, it has 3 N at 1.54 Å, where Al had 4 N at 1.89 Å (of which 1 N is now 2.68 Å away), and lies 0.5 Å off the site.", "At a charge of +2 it can rearrange, but the best such structure that was found misses being stable by 0.76 eV where it comes nearest: it has 4 N at 1.51 to 2.03 Å, where Al had 4 N at 1.89 Å, and lies 0.3 Å off the site, and one N atom has moved 1.1 Å towards the defect's site.", "The defect's own relaxation in HSE06 gained 0.01 eV at +2, 0.01 eV at +1, 0.00 eV at 0, 0.02 eV at −1 and 0.00 eV at −2. With self-interaction taken out, the study in r²SCAN traps a hole 0.86 eV from the valence-band top, at a charge of +1. Methods can differ by half an eV or more on such a carrier, even on one structure.", "At a charge of +1 the defect can capture an electron from the conduction-band bottom, which frees 5.06 eV. The atoms then move, by 3.0 amu^½ Å in mass-weighted distance, and give 1.43 eV to phonons, so the emission peaks at 3.62 eV. Of that relaxation, 0.24 eV is the correction for the cell's size, mostly for the ions' polarisation beyond it. The motion and its forces are only those within the cell. By the forces that set off that motion, the phonons' mean energy is 60 meV, and so the Huang–Rhys factor is 24. That makes the band 0.69 eV wide at half its height in the cold, and 0.76 eV at 300 K. The two states' parabolas cross 2.3 eV up, which is the classical barrier to capture without light. Any error in HSE06's gap passes into these energies. Stiff modes rule the phonons' mean energy, so the Huang–Rhys factor is a lower bound. This hybrid's light, as it's calculated here, wasn't checked against measurement.", "HSE06 often makes so wide a gap too narrow, by a few tenths of an eV or, in the widest, by over 2 eV, so levels may lie further from one edge or both than is given, and one just inside the true gap may be missed.", "The search can miss holes that are trapped on separate anions, and the hybrid was given a further start for them only where its notes say so, on one choice of atoms. So a state with several holes may lie lower than any here, by some tenths of an eV or more, which would move or add levels on the valence band's side."], "on DD-RSH-CAM": ["Our DFT code then relaxed the perfect cell and seven of the defect's structures in DD-RSH-CAM, on the same lattice. The perfect cell's atoms hardly moved. The valence-band top and the gap of 6.40 eV are DD-RSH-CAM's by our DFT code for the crystal's own cell, whose atoms were relaxed likewise, but on a k-mesh and with its symmetry kept. That hardly changed the gap. DD-RSH-CAM's share of exact exchange falls from 100% at short range to 24% at long range, which is the inverse of the crystal's electronic permittivity, and is half way between at 0.3 Å.", "At each structure's end our DFT code searched for a lower electronic state, with the net spin free. The atoms were held in that search, so it can miss a state that is lower only once they have moved. For the states that count it found none more than 0.03 eV lower.", "With r²SCAN, VASP also relaxed the states that are stable or nearly so in a larger supercell, of 156 atoms whose images lie 12.3 Å apart, and corrected them likewise. That changed their energies by −0.02 eV at +1 and −0.03 eV at 0. DD-RSH-CAM wasn't run in that cell, and its energies at those charges are given the same changes. Any other charge takes the change of the nearest one that was repeated without a trapped carrier. Where its own hole is spread and not trapped, that state takes the change of the one without it.", "As the Fermi level rises through the gap, the defect's charge goes from +1 to 0. (+1/0) lies 1.37 eV above the valence-band top and 5.03 eV below the conduction-band bottom. No negative state was found to be stable in the gap (though the crossing (0/−1) lies only 0.33 eV inside the conduction band).", "Counting from the valence-band top, the study from r²SCAN's energies, in HSE06's gap of 5.6 eV, has (+1/0) at 0.86 eV. That puts (+1/0) 4.74 eV below HSE06's conduction-band bottom. That study's energy at a charge of +1 isn't plain r²SCAN's, whose self-interaction tends to spread a carrier. The trapped hole's energy is taken from its orbital, as calculated in the same structure without that carrier.", "At a charge of 0, it has 4 N at 1.67 Å, where Al had 4 N at 1.89 Å. At a charge of +1, with one unpaired electron and 73% of the atoms' spin on one N, it has 3 N at 1.53 Å, where Al had 4 N at 1.89 Å (of which 1 N is now 2.72 Å away), and lies 0.5 Å off the site.", "At a charge of +2 it can rearrange, but the best such structure that was found misses being stable by 0.30 eV where it comes nearest: it has 4 N at 1.49 to 2.05 Å, where Al had 4 N at 1.89 Å, and lies 0.3 Å off the site, and one N atom has moved 1.1 Å towards the defect's site.", "The defect's own relaxation in DD-RSH-CAM gained 0.03 eV at +2, 0.01 eV at +1, 0.01 eV at 0, 0.02 eV at −1 and 0.01 eV at −2. With self-interaction taken out, the study in r²SCAN traps a hole 0.86 eV from the valence-band top, at a charge of +1. Methods can differ by half an eV or more on such a carrier, even on one structure.", "At a charge of +1 the defect can capture an electron from the conduction-band bottom, which frees 5.03 eV. The atoms then move, by 3.1 amu^½ Å in mass-weighted distance, and give 1.42 eV to phonons, so the emission peaks at 3.61 eV. Of that relaxation, 0.22 eV is the correction for the cell's size, mostly for the ions' polarisation beyond it. The motion and its forces are only those within the cell. By the forces that set off that motion, the phonons' mean energy is 62 meV, and so the Huang–Rhys factor is 23. That makes the band 0.70 eV wide at half its height in the cold, and 0.77 eV at 300 K. The two states' parabolas cross 2.3 eV up, which is the classical barrier to capture without light. Any error in DD-RSH-CAM's gap passes into these energies. Stiff modes rule the phonons' mean energy, so the Huang–Rhys factor is a lower bound. This hybrid's light, as it's calculated here, wasn't checked against measurement.", "The search can miss holes that are trapped on separate anions, and the hybrid was given a further start for them only where its notes say so, on one choice of atoms. So a state with several holes may lie lower than any here, by some tenths of an eV or more, which would move or add levels on the valence band's side."]}, "run_times": ["HSE06 single point, with a search for lower states, in our DFT code, 2 runs (64 atoms): 45 to 76 s each on 8 vCPUs (AMD EPYC).", "HSE06 relaxation, with a search for lower states, in our DFT code, 8 runs (64 atoms): 78 to 499 s each on 8 vCPUs (AMD EPYC, Intel Xeon).", "HSE06 band edges of the host in our DFT code, 2 runs (4 atoms): 5 to 7 s each on 16 vCPUs (AMD EPYC, Intel Xeon).", "HSE06 relaxation of the host's own cell in our DFT code (4 atoms): 16 s on 8 vCPUs (Intel Xeon).", "DD-RSH-CAM single point, with a search for lower states, in our DFT code, 2 runs (64 atoms): 74 to 127 s each on 8 vCPUs (AMD EPYC, Intel Xeon).", "DD-RSH-CAM relaxation, with a search for lower states, in our DFT code, 8 runs (64 atoms): 52 to 904 s each on 8 vCPUs (AMD EPYC, Intel Xeon).", "DD-RSH-CAM band edges of the host in our DFT code (4 atoms): 6 s on 16 vCPUs (AMD EPYC).", "DD-RSH-CAM relaxation of the host's own cell in our DFT code (4 atoms): 20 s on 8 vCPUs (Intel Xeon).", "HSE06 single point of a reference in our DFT code, 2 runs (1 to 12 atoms): 12 to 19 s each on 8 vCPUs (AMD EPYC).", "r²SCAN single point, with a search for lower states, in our DFT code, 3 runs (64 atoms): 31 to 41 s each on 8 vCPUs (AMD EPYC, Intel Xeon).", "r²SCAN single point of a reference in our DFT code, 2 runs (1 to 12 atoms): 3 s each on 8 vCPUs (AMD EPYC)."]}